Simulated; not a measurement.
{"formula": "Na3Gd(CO3)3", "space_group": "Ama2", "property": "electronic permittivity and Born charges", "method": {"name": "HSE06 perturbation theory, with the ions held, on the structure from r²SCAN, in its magnetic order", "program": "dft", "known_error": "In our tests of HSE06 on 15 magnetic insulators, beside four in which it gave no value or didn't finish, the electronic permittivity was typically 6% from the measured one, and no crystal's mean error was much over 10%, except in two compounds of Eu, whose values were 20 and 51% too high."}, "notes": ["The indices and the reflectance, at normal incidence, hold well below the gap and above the vibrations, and the polarisability is by Clausius and Mossotti's relation. A single permittivity is a mean over directions, and the single index and the reflectance follow from the mean electronic permittivity. The principal indices are listed lowest first, and the birefringence is their spread.", "Tensors have x along a and y in the plane of a and b, and a Born tensor is that of the atom at its site's listed position, with a row for each direction of the field. An element's sites are numbered in the structure's order.", "The structure's stability wasn't tested in HSE06.", "The remaining notes are on the crystal's structure and ground state.", "The gap in r²SCAN is typically 20 to 30% too narrow, by our tests.", "r²SCAN can choose the wrong magnetic order, or give one to a crystal that really has none."], "caution": "The crystal's structure or ground state is in some doubt; see the notes after the results.", "structure": {"cell": {"a": 9.917, "b": 10.948, "c": 7.088}, "sites": [["Na", "4a", 0, 0, 0], ["Na", "4b", 0.25, 0.0181, 0.3167], ["Na", "4b", 0.25, 0.2955, 0.4301], ["Gd", "4b", 0.25, 0.2279, 0.9291], ["C", "4b", 0.25, 0.0122, 0.702], ["C", "8c", 0.0013, 0.2947, 0.7563], ["O", "4b", 0.25, 0.0097, 0.8864], ["O", "4b", 0.25, 0.1169, 0.6215], ["O", "4b", 0.25, 0.4128, 0.108], ["O", "8c", 0.0119, 0.1935, 0.8447], ["O", "8c", 0.1093, 0.3589, 0.7303], ["O", "8c", 0.1134, 0.1662, 0.1982]], "relaxed_in": "r²SCAN", "starting_structure": "a measured one from the Crystallography Open Database"}, "values": {"electronic_permittivity": 2.46, "refractive_index": 1.57, "principal_refractive_indices": [1.539, 1.577, 1.584], "birefringence": 0.045, "reflectance_below_the_gap": 0.049, "electronic_polarisability_Å3_per_formula_unit": 15.0, "electronic_permittivity_tensor": [[2.51, 0, 0], [0, 2.49, 0], [0, 0, 2.37]], "born_charges_e": [{"site": "Na1", "mean": 1.15, "tensor": [[1.0, 0.03, 0], [0.06, 1.35, 0], [0, 0, 1.1]]}, {"site": "Na2", "mean": 1.13, "tensor": [[1.08, 0, 0], [0, 1.21, -0.02], [0, -0.02, 1.11]]}, {"site": "Na3", "mean": 1.13, "tensor": [[1.19, 0, 0], [0, 1.05, -0.17], [0, -0.09, 1.16]]}, {"site": "Gd", "mean": 3.83, "tensor": [[4.16, 0, 0], [0, 3.5, 0.63], [0, 0.35, 3.81]]}, {"site": "C1", "mean": 2.21, "tensor": [[0.32, 0, 0], [0, 3.58, 0.6], [0, 0.53, 2.74]]}, {"site": "C2", "mean": 2.13, "tensor": [[3.28, -0.17, 0.57], [0.06, 1.99, -0.88], [0.82, -1.17, 1.13]]}, {"site": "O1", "mean": -1.51, "tensor": [[-0.76, 0, 0], [0, -1.64, -0.32], [0, -0.2, -2.13]]}, {"site": "O2", "mean": -1.43, "tensor": [[-0.62, 0, 0], [0, -2.25, 0.19], [0, 0.07, -1.43]]}, {"site": "O3", "mean": -1.7, "tensor": [[-0.65, 0, 0], [0, -2.81, -1.22], [0, -1.12, -1.63]]}, {"site": "O4", "mean": -1.4, "tensor": [[-1.49, 0.14, -0.27], [0.07, -1.58, 0.54], [-0.29, 0.71, -1.12]]}, {"site": "O5", "mean": -1.48, "tensor": [[-2.11, -0.32, -0.18], [-0.38, -1.34, 0.24], [-0.23, 0.34, -0.98]]}, {"site": "O6", "mean": -1.67, "tensor": [[-2.54, 0.37, 0.78], [0.32, -1.06, -0.09], [0.87, -0.23, -1.4]]}]}, "ground_state": {"method": "r²SCAN", "program": "dft", "energy_above_hull_meV_per_atom": 0, "magnetic_order": "ferromagnetic", "kind_of_order_is_decided_in_this_method": false}, "notes_on_the_results": {"notes": ["The remaining notes are on the crystal's structure and ground state.", "The magnetic order is undecided, since the lowest states are too close to rank with confidence.", "The gap depends on the order: in r²SCAN and on the same k-points, another state, with opposed spins and no net moment, has a gap that is 0.06 eV wider."]}, "run_times": {"this_property": ["HSE06 single point (32 atoms, 8 k-points, spin-polarised): 75 s on 16 vCPUs (Intel Xeon).", "HSE06 DFPT permittivity and Born charges with their ground state (32 atoms, 8 k-points, further k-points of its own for the field's response, spin-polarised): 5.1 min on 32 vCPUs (Intel Xeon).", "Together these used 3.1 vCPU-hours."]}}